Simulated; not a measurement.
{"material": "amorphous La₆₃Ti₃₇ oxide", "nominal_atomic_percent": {"La": 23.46, "O": 62.76, "Ti": 13.78}, "how_its_cells_were_made": "The learned potential PET-MAD-S 1.6 cooled 6 melts of about 102 atoms (starting temperature 3500 to 4200 K) at 76 to 250 K/ps, with its pressure corrected to DFT's, to 45% of their starting temperature, and then to 300 K in a few ps. VASP, in r²SCAN+rVV10 without spin, then relaxed each glass's atoms and volume at 0 K. Springs kept the hot anions from pairing. So fast a quench leaves more disorder than a real glass has, and the composition may really crystallise or unmix.", "cell": "Number 6 of 6. One cell's values scatter about the glass's.", "atoms_in_the_cell": {"La": 24, "O": 64, "Ti": 14}, "structure": {"method": "A learned potential's quench, last relaxed in r²SCAN+rVV10 by our DFT code.", "cubic_cell_side_angstrom": 11.382, "positions_angstrom": {"La": [[2.32, 4.67, 4.53], [9.56, 6.17, 9.72], [1.82, 4.02, 8.36], [11.1, 10.47, 4.91], [9.76, 1.67, 10.53], [9.82, 7.32, 3.07], [2.8, 1.11, 5.91], [11.19, 4.44, 1.26], [10.28, 3.07, 5.36], [5.31, 2.47, 9.27], [11.02, 9.27, 0.32], [8.04, 10.85, 2.63], [11.2, 6.76, 6.42], [4.91, 9.9, 8.1], [5.51, 6.32, 9.4], [9.25, 9.77, 8.55], [7.39, 0.82, 6.49], [3.54, 4.3, 0.53], [5.36, 7.05, 3.27], [2.08, 0.84, 10.58], [5.63, 2.86, 4.0], [7.51, 7.66, 6.27], [3.91, 8.84, 0.26], [7.43, 3.92, 0.74]], "O": [[4.88, 11.24, 6.09], [3.31, 6.06, 2.5], [9.57, 5.46, 5.06], [0.02, 2.82, 3.39], [5.56, 2.41, 1.69], [7.9, 3.3, 4.76], [6.46, 4.69, 2.86], [3.07, 1.76, 1.2], [2.03, 0.25, 8.06], [0.73, 9.0, 2.9], [0.51, 6.15, 2.95], [3.31, 6.82, 10.35], [0.39, 1.31, 6.2], [6.31, 9.35, 10.46], [9.54, 0.87, 7.91], [4.16, 4.81, 8.27], [5.79, 7.66, 1.06], [5.79, 2.72, 6.79], [2.24, 10.17, 4.93], [5.99, 8.04, 7.97], [10.0, 8.44, 5.0], [7.5, 6.38, 10.91], [8.52, 8.65, 1.56], [6.5, 0.55, 4.21], [8.59, 10.98, 10.71], [1.92, 3.9, 2.18], [2.54, 8.72, 7.34], [4.67, 0.55, 10.86], [3.06, 3.3, 6.46], [9.09, 5.02, 2.39], [0.04, 10.96, 9.82], [9.5, 3.99, 10.86], [4.7, 5.04, 5.02], [2.14, 10.45, 0.99], [1.53, 4.85, 10.92], [5.59, 4.28, 10.73], [0.57, 4.57, 6.2], [6.36, 11.17, 1.13], [7.81, 10.01, 6.69], [1.76, 7.7, 0.79], [9.65, 0.8, 4.22], [0.74, 8.42, 9.67], [1.19, 0.46, 3.29], [9.35, 7.42, 7.7], [6.53, 5.45, 7.28], [3.14, 2.41, 3.9], [2.01, 7.13, 4.96], [0.57, 6.04, 8.77], [3.17, 2.8, 9.95], [6.45, 9.37, 3.66], [11.01, 6.65, 0.07], [6.42, 0.25, 8.73], [0.3, 1.84, 0.94], [3.35, 8.69, 2.84], [10.33, 10.88, 1.98], [7.25, 1.88, 10.63], [9.03, 1.92, 1.65], [0.33, 2.19, 9.04], [4.15, 11.21, 2.93], [4.71, 8.63, 5.36], [9.09, 8.38, 10.4], [3.02, 9.93, 9.69], [7.55, 6.76, 4.08], [11.37, 10.1, 7.33]], "Ti": [[10.52, 1.29, 2.43], [8.09, 4.96, 3.92], [4.8, 0.84, 1.32], [0.08, 0.74, 7.91], [7.43, 8.16, 0.11], [1.89, 2.12, 2.56], [1.51, 9.68, 8.62], [5.11, 4.46, 6.74], [2.17, 10.22, 2.77], [1.91, 7.3, 2.57], [2.92, 8.59, 5.55], [5.25, 10.49, 4.33], [1.37, 6.64, 10.44], [6.84, 0.0, 10.62]]}}, "density": {"method": "The volume that VASP's r²SCAN+rVV10 gave after the learned potential's quench.", "known_error": "It was 4% from the measured density (root mean square) in 45 oxide glasses and dense films.", "g_per_cm3": 5.66}, "thermal_conductivity": {"method": "Calculated by the harmonic theory of Allen and Feldman, in r²SCAN+rVV10 without spin, by our plane-wave PAW DFT code. That relaxed the cell's atoms again at its volume, to 0.003 eV/Å, and found its force constants by perturbation theory, at 500 eV and Γ. They were interpolated to 4×4×4 wavevectors, with the long-ranged forces of the Born charges. A mode's diffusivity sums its couplings to the others by the heat flux, and we gave that sum's delta function a Gaussian's standard deviation of 0.94 meV, which is four spacings of the lower half of the modes. The modes have Bose–Einstein statistics, and the structure is frozen at every temperature. Anharmonicity, the long free paths of sound waves, any electrons' heat and a film's interfaces are left out.", "known_error": "It usually reads low, and it failed its check on films. For about 55 bulk oxide glasses at room temperature, it gave a median 0.8 of the measured value, and 0.65 to 1.1 for eight in ten. About a quarter of those were measured as diffusivities, which we multiplied by our own heat capacities. For 19 oxide and nitride films the median was 0.8 too, but that range was 0.5 to 1.6, and it predicted the changes between one laboratory's films no better than assuming none. In–Zn and In–Ga–Zn oxides read 0.45 to 0.75, and no oxide of Hf or Zr could be checked. Other temperatures are nearly unchecked, and the cold values can be much lower still, as Si₃N₄'s was at 100 K.", "at_300_k_w_per_m_k": 0.792, "along_x_y_and_z_at_300_k_w_per_m_k": [0.775, 0.812, 0.791], "by_temperature_w_per_m_k": {"100 K": 0.399, "150 K": 0.548, "200 K": 0.658, "250 K": 0.737, "300 K": 0.792, "400 K": 0.861, "500 K": 0.898, "600 K": 0.921}}, "dielectric_response": {"method": "Perturbation theory in r²SCAN+rVV10 by our DFT code, on a shifted 2×2×2 mesh, with the ions' part from the harmonic modes at Γ. One soft mode can dominate that part in a cell.", "known_error": "These weren't themselves checked against measurements. In 356 oxide cells both constants were a median 2% above those of a method in VASP, whose static constant erred by about 25% against measured oxides. That one was 1.6 to 1.8 times too high for five of nine films with much La or Zr, and only 0.4 to 0.6 of the four highest measured constants, those of Nb₂O₅, SrTa₂O₆, LaLuO₃ and a bismuth borate.", "electronic_dielectric_constant": 4.56, "static_dielectric_constant": 28.5, "mean_born_charges_e": {"La": 4.23, "O": -2.58, "Ti": 4.56}}, "notes_on_the_results": {"remarks": ["1 of the 6 melts showed Bragg peaks at first, and ended amorphous only when cooled again, faster."]}, "run_times": ["r²SCAN+rVV10 relaxation, perturbation theory with a field and Allen–Feldman sums in our DFT code (102 atoms): 733 s on 16 vCPUs (AMD EPYC)."]}